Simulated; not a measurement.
{"material": "amorphous As₄₅Te₅₅", "family": "selector and phase-change alloys", "design": {"base": "Te", "second": "As", "second_percent": 45, "third": null, "third_percent": 0, "fourth": null, "fourth_percent": 0}, "nominal_atomic_percent": {"As": 45.0, "Te": 55.0}, "method": "One cell of this glass, which learned potentials quenched from the melt and DFT then relaxed. One cell's values scatter about the glass's. The melts were cooled under a load, which was chosen to bring six trial glasses near their measured densities. So fast a quench leaves more disorder than a real glass has, and the composition may really crystallise or unmix. VASP then calculated the cells in r²SCAN+rVV10 at one k-point, without spin. A learned potential proposes how the ions follow a strain or a field, and directions in which it slides are pinned. That can leave one cell's modulus a fifth too high. The moduli are Voigt's averages, an upper bound. Neighbours are counted within 0.4 Å of the sum of their covalent radii but not across four-membered rings, and their means are over the atoms. The mean bond length averages each kind of bond's median. The formation energy is from the elements' crystals and molecules, with no correction. The electrons' responses are plain r²SCAN's. The spectrum is of independent electrons on a finer mesh, with the empty bands raised by HSE06's shift. Tauc's line is fitted where α is 100,000 to 400,000 per cm. The index is at 1550 nm, from that spectrum alone. The index leaves out the defects' absorption, below the Tauc gap or under 0.25 eV in r²SCAN. A nearly gapless cell's index can be a fifth from the others'.", "check_against_measurements": {"summary": "Against measurements on chalcogenide films and glasses, this method's mean error, and its root-mean-square error in a change, were: density 3% low and 4% (32 cases, and 1 with no value); Young's modulus 14% low and 20% (32 cases); index 7% high and 11% (18 cases); dielectric constant κ 4% high and 24% (8 cases, and 2 with no value); Tauc gap 22% low and 29% (27 cases). Over amorphous materials of all sorts, they were 1% high and 2% for 50 bond lengths, and 1% high and 13% for 53 coordination numbers. Between like materials the Tauc gap did no better than predicting no change. There were too few cases to judge dielectric constant κ. No formation energy or thermal conductivity was compared.", "properties": {"density": {"bar": "met", "least_change_taken_as_resolved": "10%"}, "Young's modulus": {"bar": "missed, with an error in a change of 20%, against a bar of 13% and 44% for predicting no change", "least_change_taken_as_resolved": "22%"}, "refractive index": {"bar": "missed, with an error in a change of 11%, against a bar of 3.5% and 22% for predicting no change", "least_change_taken_as_resolved": "13%"}, "mean bond length": {"bar": "missed, with an error in a change of 2.7% among films, against a bar of 2% and 22% for predicting no change", "least_change_taken_as_resolved": "4%"}, "mean coordination number": {"bar": "missed, with an error in a change of 13% (15% among films), against a bar of 10% and 69% for predicting no change", "least_change_taken_as_resolved": "17%"}}, "failed": {"Tauc gap, between like materials": "an error in a change of 29%, against a bar of 9% and 24% for predicting no change"}}, "atoms_in_the_cell": {"As": 46, "Te": 56}, "density_g_per_cm3": 5.321, "youngs_modulus_gpa": 19.844, "mean_coordination": 2.549, "mean_bond_length_angstrom": 2.647, "formation_energy_ev_per_atom": 0.118, "bulk_modulus_gpa": 16.02, "shear_modulus_gpa": 7.67, "failures": [], "structure_from_the_learned_potential": {"cubic_cell_side_angstrom": 14.732, "positions_angstrom": {"As": [[6.249, 9.131, 3.671], [2.071, 9.898, 4.641], [1.318, 11.968, 13.592], [9.064, 4.556, 5.53], [14.494, 14.715, 0.976], [1.224, 6.538, 13.031], [6.912, 3.511, 4.774], [7.409, 4.446, 1.191], [6.827, 5.74, 12.218], [13.074, 2.532, 10.423], [7.906, 9.445, 12.966], [4.812, 14.601, 7.737], [11.549, 11.784, 7.426], [5.395, 8.449, 5.9], [13.61, 0.233, 9.645], [5.734, 3.542, 12.259], [8.703, 7.789, 14.621], [0.486, 5.551, 5.881], [7.328, 13.864, 0.431], [10.219, 9.703, 7.129], [12.216, 14.033, 3.915], [14.641, 3.928, 0.854], [11.412, 11.414, 9.864], [1.389, 12.858, 1.181], [10.723, 13.74, 10.157], [5.305, 4.569, 6.32], [12.173, 7.553, 13.642], [6.854, 1.327, 7.745], [6.927, 0.477, 2.489], [10.105, 6.215, 13.356], [9.854, 13.571, 7.814], [3.598, 14.003, 1.557], [11.675, 6.911, 7.026], [5.84, 3.487, 8.46], [7.917, 4.755, 8.983], [14.257, 0.623, 3.343], [3.293, 3.103, 6.443], [4.491, 7.917, 2.353], [14.022, 7.116, 10.112], [4.702, 12.046, 2.694], [6.608, 6.436, 14.606], [9.251, 2.685, 11.281], [13.129, 10.821, 4.442], [8.059, 10.555, 6.304], [4.541, 6.537, 11.693], [6.382, 5.373, 3.217]], "Te": [[3.703, 12.182, 10.665], [3.29, 1.184, 9.403], [0.708, 7.808, 0.541], [3.081, 10.104, 1.779], [9.077, 11.94, 4.312], [1.007, 8.637, 11.451], [1.958, 9.435, 7.385], [12.507, 0.474, 7.271], [14.553, 8.688, 3.878], [8.062, 6.515, 6.952], [5.074, 2.967, 1.416], [1.558, 3.518, 4.491], [4.962, 14.416, 14.021], [10.43, 4.871, 0.87], [3.855, 4.249, 14.044], [3.324, 7.288, 4.682], [10.479, 1.187, 4.651], [0.854, 0.688, 7.906], [12.605, 6.614, 1.448], [1.902, 4.756, 9.952], [14.63, 4.229, 8.03], [13.96, 11.513, 10.486], [4.193, 8.659, 13.199], [8.75, 13.073, 11.804], [4.798, 6.992, 9.14], [4.393, 10.777, 6.601], [8.425, 8.509, 10.562], [2.039, 13.959, 11.988], [9.328, 1.619, 2.191], [6.988, 13.808, 4.668], [9.981, 11.033, 13.369], [11.136, 5.759, 9.429], [13.465, 12.28, 13.125], [13.781, 8.481, 7.669], [11.134, 13.353, 1.616], [13.527, 5.527, 12.63], [12.832, 11.091, 1.82], [12.67, 4.977, 5.486], [7.566, 12.226, 8.238], [12.998, 2.834, 2.588], [1.192, 12.462, 7.536], [7.399, 0.861, 10.302], [9.731, 3.217, 7.75], [1.159, 12.599, 4.743], [6.754, 11.442, 1.156], [0.701, 2.822, 11.668], [4.972, 11.477, 13.049], [11.512, 1.834, 12.444], [1.597, 5.567, 2.203], [3.957, 0.818, 5.395], [8.159, 7.319, 3.598], [7.859, 2.406, 13.485], [1.537, 1.819, 0.431], [6.182, 9.491, 9.286], [11.667, 8.21, 10.688], [10.957, 9.211, 4.637]]}}, "structure_relaxed_by_dft": {"cubic_cell_side_angstrom": 14.897, "positions_angstrom": {"As": [[6.217, 9.391, 3.821], [1.931, 10.144, 4.776], [1.174, 12.265, 13.717], [9.054, 4.805, 5.271], [14.744, 0.462, 0.917], [1.351, 6.697, 13.243], [6.924, 3.665, 4.598], [7.47, 4.549, 1.027], [6.931, 5.868, 12.27], [13.325, 2.471, 10.265], [7.993, 9.521, 12.998], [4.871, 14.868, 7.679], [11.703, 11.628, 7.732], [5.415, 8.723, 6.067], [13.812, 0.138, 9.537], [6.11, 3.568, 11.94], [8.865, 7.853, 14.66], [0.646, 5.746, 6.105], [7.265, 13.933, 0.463], [10.253, 9.645, 7.277], [12.362, 14.297, 3.912], [14.633, 4.286, 1.128], [11.287, 11.331, 10.164], [1.308, 13.311, 1.102], [11.022, 13.745, 10.343], [5.382, 4.721, 6.215], [12.432, 7.362, 13.976], [6.872, 1.528, 7.591], [6.87, 0.381, 2.572], [10.268, 6.14, 13.562], [10.144, 13.561, 7.962], [3.593, 14.252, 1.427], [11.852, 6.668, 7.352], [5.89, 3.662, 8.388], [8.071, 4.839, 8.86], [14.377, 0.848, 3.353], [3.397, 3.219, 6.389], [4.415, 8.216, 2.499], [14.138, 6.983, 10.247], [4.571, 12.296, 2.73], [6.693, 6.567, 14.637], [9.296, 2.647, 11.016], [13.066, 10.941, 4.572], [8.148, 10.659, 6.422], [4.624, 6.566, 11.652], [6.325, 5.486, 3.003]], "Te": [[3.826, 12.122, 10.745], [3.287, 1.176, 9.403], [0.53, 8.142, 0.498], [2.938, 10.367, 1.894], [9.272, 11.977, 4.421], [1.285, 8.356, 11.185], [2.072, 9.789, 7.545], [12.67, 0.34, 7.19], [14.602, 8.856, 4.153], [8.087, 6.627, 6.883], [5.419, 2.79, 1.012], [1.655, 3.811, 4.545], [4.969, 14.346, 14.047], [10.433, 4.96, 1.054], [3.998, 3.312, 13.507], [3.326, 7.562, 4.837], [10.467, 1.138, 4.616], [0.852, 0.831, 7.814], [12.618, 6.585, 1.705], [2.324, 4.492, 11.167], [0.655, 4.55, 8.493], [13.697, 10.974, 11.237], [4.052, 8.514, 13.31], [9.318, 13.506, 12.424], [4.975, 7.209, 9.16], [4.39, 11.08, 6.716], [8.58, 8.703, 10.591], [2.001, 13.967, 11.846], [9.266, 1.539, 2.19], [7.17, 13.86, 4.768], [10.026, 11.115, 13.587], [11.16, 5.822, 9.769], [13.487, 12.77, 13.369], [13.846, 8.311, 7.91], [11.261, 13.545, 1.652], [13.882, 5.427, 12.931], [12.945, 11.282, 1.944], [13.279, 4.482, 6.627], [7.731, 12.43, 8.317], [13.141, 3.149, 2.991], [1.23, 12.79, 7.619], [7.674, 0.69, 9.964], [9.779, 3.392, 7.415], [1.018, 12.775, 4.824], [6.643, 11.548, 1.277], [0.524, 2.332, 11.874], [4.857, 11.393, 13.218], [11.576, 1.939, 12.181], [1.563, 6.038, 2.077], [3.926, 0.869, 5.378], [8.016, 7.511, 3.419], [8.013, 2.406, 13.298], [1.68, 2.35, 0.992], [6.327, 9.692, 9.402], [11.915, 8.21, 11.121], [11.004, 9.206, 4.77]]}}, "run_times": ["melt and quench on a learned NEP in LAMMPS, and an anneal on PET-MAD-S 1.6, 6 runs (98 to 102 atoms): 725 to 747 s each on 4 vCPUs (Intel Xeon).", "r²SCAN+rVV10 relaxation in VASP, 6 runs (98 to 102 atoms): 539 to 2,000 s each on 16 vCPUs (AMD EPYC, Intel Xeon).", "r²SCAN response to a field in VASP, with no result, 3 runs: 82 to 168 s each on 16 vCPUs (AMD EPYC, Intel Xeon).", "r²SCAN+rVV10 elastic constants in VASP, 6 runs (98 to 102 atoms): 631 to 1,922 s each on 16 vCPUs (AMD EPYC, Intel Xeon).", "HSE06 levels in VASP, 4 runs (98 to 102 atoms): 223 to 343 s each on 16 vCPUs (AMD EPYC, Intel Xeon).", "r²SCAN optical spectrum in VASP, 4 runs (98 to 102 atoms): 466 to 738 s each on 16 vCPUs (AMD EPYC, Intel Xeon).", "r²SCAN response to a field in VASP (102 atoms): 8,924 s on 16 vCPUs (AMD EPYC).", "r²SCAN+rVV10 force constants in VASP (102 atoms): 683 s on 16 vCPUs (AMD EPYC)."]}